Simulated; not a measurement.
{"formula": "La10Ga3Te3", "space_group": "P-62m", "property": "magnetic ground state among collinear orders", "method": {"name": "r²SCAN", "program": "dft", "known_error": "On metals with no moment on V to Ni or in an f shell in our tests, it told rightly whether a magnet has a net moment or is an antiferromagnet in 4 of 7, gave moments to 7 of 18 that have no magnetic order, and made weak magnets' moments several times too large. Its competing phases and elements may have used any of our builds. Put on one zero, their energies agreed within 0.13 meV per atom in nine of ten, but about one magnetic run in fifty ended in another state."}, "notes": ["The moments are spins alone, and a site's is that within a sphere whose radius is about 0.4 of its atom's shortest bond.", "A label such as La1 counts that element's sites, in the structure's order.", "The values with spin–orbit coupling rest on a further run, with no atom moved and the spins started along c. All the others leave it out.", "The polarisation is averaged over about 0.1 eV."], "caution": "Some of these results are doubtful; see the notes after them.", "structure": {"cell": {"a": 9.467, "c": 6.618}, "sites": [["La", "3f", 0.2544, 0, 0], ["La", "3g", 0.7437, 0, 0.5], ["La", "4h", "1/3", "2/3", 0.2443], ["Ga", "3f", 0.6195, 0, 0], ["Te", "3g", 0.3834, 0, 0.5]], "relaxed_in": "r²SCAN", "starting_structure": "a calculated one from the Alexandria database"}, "values": {"magnetic_order": "ferromagnetic", "kind_of_order_is_decided_in_this_method": false, "net_moment_μB_per_formula_unit": 3.39, "magnetisation_T": 0.077, "site_moments_μB": {"La1": 0.16, "La2": 0.06, "La3": 0.2, "Ga": -0.05}, "spin_polarisation_at_fermi_level_percent": 10, "with_spin_orbit": {"sizes_of_spin_moments_μB": {"La": {"from": 0.13, "to": 0.24}}, "net_spin_moment_μB_per_formula_unit": 4.26}, "without_it_on_the_same_k_points": {"sizes_of_spin_moments_μB": {"La": {"from": 0.13, "to": 0.24}}, "net_spin_moment_μB_per_formula_unit": 4.28}, "list_of_orders": [{"order": "parallel spins", "energy_meV_per_magnetic_atom": 0}, {"order": "no moments", "energy_meV_per_magnetic_atom": 15.5}]}, "ground_state": {"method": "r²SCAN", "program": "dft", "energy_above_hull_meV_per_atom": 78}, "notes_on_the_results": {"notes": ["By their coarse meshes of k-points, the list's energies can be several meV off.", "The magnetic order is undecided, since the lowest states are too close to rank with confidence. One of them has no moments, and the values are for another. The pairs that Te bridges at over 140° are La–Te–La at 6.43 Å (142°). DFT often gives a metal weak moments that the real one lacks, so this one's may not be real.", "This is the lowest state found from eight collinear starts. The list's distances and energies, per magnetic atom, are from rougher runs with fewer k-points, on the structure relaxed from parallel spins. With the two compared states relaxed and with the full k-points, the best other state lies 3.5 meV per magnetic atom higher. The atoms that count as magnetic here are 7/10 of the La."]}}